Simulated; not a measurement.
{"formula": "Gd6Co2Ga", "space_group": "Immm", "property": "magnetic moments under pressure", "method": {"name": "r²SCAN, from cells of slightly less and more volume with the shape and atoms relaxed, at 0 K", "program": "dft", "known_error": "In our tests of r²SCAN on three strongly magnetic metals, the net moment's fall with pressure was within 12% of the measured one in two of them, but three times too small in YFe₂, and in 29 crystals whose d ln m/d ln V was 1 or more, another meta-GGA found no magnetic order in half, and typically differed by a factor of two in the rest."}, "notes": ["The remaining notes are on the crystal's structure and ground state.", "r²SCAN puts the magnetic metals Cr, Fe and Co too low in energy beside many of their compounds, so one that has been made can seem unstable, most of all where that element is among its competing phases.", "r²SCAN can give a metal moments that are too large, or that the real one lacks, and can choose the wrong order."], "caution": "The crystal's structure or ground state is in some doubt; see the notes after the results.", "values": {"log_moment_slope_with_log_volume": 0.27, "hydrostatic_bulk_modulus_GPa": 49.1}, "structure": {"cell": {"a": 9.217, "b": 9.654, "c": 10.278}, "sites": [["Gd", "8l", 0, 0.3071, 0.235], ["Gd", "8m", 0.1862, 0, 0.1694], ["Gd", "8n", 0.285, 0.3181, 0], ["Co", "4g", 0, 0.1625, 0], ["Co", "4i", 0, 0, 0.3935], ["Ga", "2b", 0, 0.5, 0.5], ["Ga", "2d", 0.5, 0, 0.5]], "relaxed_in": "r²SCAN", "starting_structure": "a calculated one from the Open Quantum Materials Database"}, "ground_state": {"method": "r²SCAN", "program": "dft", "energy_above_hull_meV_per_atom": 9, "magnetic_order": "antiferromagnetic", "kind_of_order_is_decided_in_this_method": false}, "notes_on_the_results": {"notes": ["With 2% less and more volume (steps of 0.02 in ln V), and the shape and atoms relaxed, in the same magnetic order, the pressure changes by +1.02 and −0.94 GPa, which is a bulk modulus of 49.1 GPa. Each 1% of volume changes a by 0.25%, b by 0.30% and c by 0.45%.", "The integral of the spin density's size, which is 5.60 μB per atom, changes by −0.54% when squeezed and by +0.52% when stretched, so d ln m/d ln V is 0.27.", "The remaining notes are on the crystal's structure and ground state.", "The magnetic order is undecided, since the lowest states are too close to rank with confidence."]}, "run_times": {"this_property": ["r²SCAN relaxation in a fixed cell, 8 runs (36 atoms, 96 k-points, spin-polarised): from 2.3 min (2 steps) to 7.2 min (5 steps) on 16 vCPUs, summing to 41 min."]}}